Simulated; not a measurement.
{"formula": "CePdF6", "space_group": "P-31c", "property": "Bader charges", "method": {"name": "r²SCAN, with Bader's analysis of the density", "program": "our DFT code", "known_error": "In our tests on over 100 crystals, our DFT code's and VASP's mean charges of an element differed by 0.01 e in the median, and by about 0.3 e at most, in perchlorates, where our DFT code's match a calculation with all the electrons."}, "notes": ["A Bader charge is not an oxidation state: in a salt it's usually smaller, and in an alloy it also counts how the atoms share the space.", "Our own script averages the atoms' charges, and gives any maximum of the density on a bond between two like atoms of a non-metal or metalloid to those atoms.", "The remaining notes are on the crystal's structure and ground state.", "r²SCAN can choose the wrong magnetic order, or give one to a crystal that really has none."], "caution": "The crystal's structure or ground state is in some doubt; see the notes after the results.", "structure": {"cell": {"a": 5.286, "c": 10.519}, "sites": [["Ce", "2b", 0, 0, 0], ["Pd", "2c", "1/3", "2/3", 0.25], ["F", "12i", 0.0206, 0.3403, 0.1239]], "relaxed_in": "r²SCAN", "starting_structure": "a calculated one from the Alexandria database"}, "values": {"mean_charges_e": {"Ce": 2.65, "Pd": 1.42, "F": -0.68}, "mean_basin_volumes_Å3": {"Ce": 16.0, "Pd": 14.6, "F": 15.9}}, "ground_state": {"method": "r²SCAN", "program": "our DFT code", "energy_above_hull_meV_per_atom": 53, "magnetic_order": "antiferromagnetic", "kind_of_order_is_decided_in_this_method": false}, "notes_on_the_results": {"notes": ["The remaining notes are on the crystal's structure and ground state.", "The magnetic order is undecided, since the lowest states are too close to rank with confidence.", "The gap depends on the order: in r²SCAN and on the same k-points, another state, with a net moment of 2.0 μB per formula unit, has a gap that is 0.05 eV narrower.", "Without a U, the gap in r²SCAN of a compound with moments on an open d shell can be several times too narrow."]}, "run_times": {"this_property": ["Our DFT code, r²SCAN single point with Bader charges (32 atoms, 96 k-points, spin-polarised): 3.2 min on 16 vCPUs (Intel Xeon)."]}}